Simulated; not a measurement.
{"formula": "SrYPt2Ga2", "space_group": "P-3m1", "property": "optical response and colour of a metal", "method": {"name": "r²SCAN", "program": "dft", "known_error": "In our tests on 21 metals, its reflectance near 633 nm missed the measured one by 4 percentage points in the median, but by 19 to 28 in copper, TiN and AuAl₂, and in an earlier test by 38 in VN."}, "notes": ["The spectrum is that of independent particles, without local fields or spin–orbit coupling. The free electrons' damping isn't calculated, but taken as 0.1 eV. The transitions between bands are smeared by 0.1 eV, and their lifetimes, which would smooth peaks and dips, are left out.", "A reflectance is a flat surface's at normal incidence, and the colour is that of its mirror reflection in daylight. They and ε are means over polarisations. The film is free-standing and has that mean ε, and the sunlight is AM1.5G. The sphere is far smaller than the wavelength, and a value for a range is a mean over photon energy.", "The lowest plasmon is taken as the first energy at which ε₁ rises through zero with an ε₂ under 2, or under 5 if that zero is sharp. The strongest peak of energy loss can lie far higher. Over 8 eV ε₁ often grazes zero, so the plasmon can be many eV wide, and another zero could have counted. Its energy hasn't been tested against measurement."], "values": {"unscreened_plasma_energy_of_free_electrons_eV": 5.13, "least_unscreened_plasma_energy_over_polarisations_eV": 2.88, "polarisation_of_plasmon_and_onset": "across c", "lowest_plasmon_eV": 12.59, "interband_onset_eV": null, "reflectance_percent": {"450 nm": 40, "550 nm": 57, "633 nm": 64, "650 nm": 64}, "permittivity_at_633_nm": {"ε1": -9.1, "ε2": 11}, "interband_ε2": {"0.5 eV": 47, "0.75 eV": 28, "1 eV": 21, "1.25 eV": 20, "1.5 eV": 17, "2 eV": 9.6, "3 eV": 8.4, "5 eV": 6.3}, "plasmonic_quality_−ε1/ε2_at_633_nm": 0.83, "colour_CIELAB": {"L*": 80, "a*": 1, "b*": 16, "C*": 16}, "sunlight_absorbed_by_an_opaque_piece_percent": 39, "daylight_through_a_10_nm_film_percent": 48, "width_of_hyperbolic_range_eV": 0.0, "absorption_of_a_small_sphere_in_water_um2_per_um3": {"400 to 700 nm": 29, "700 to 1350 nm": 4.9}, "mean_interband_ε2_from_800_to_2500_nm": 24}, "structure": {"cell": {"a": 4.412, "c": 7.818}, "sites": [["Sr", "1a", 0, 0, 0], ["Y", "1b", 0, 0, 0.5], ["Pt", "2d", "1/3", "2/3", 0.2924], ["Ga", "2d", "1/3", "2/3", 0.7179]], "relaxed_in": "r²SCAN", "starting_structure": "a calculated one from the Alexandria database"}, "ground_state": {"method": "r²SCAN", "program": "dft", "energy_above_hull_meV_per_atom": 16, "magnetic_order": "none"}, "notes_on_the_results": {"notes": ["The free electrons' plasma energy is 5.13 eV (5.9 across c and 2.9 along c). The plasmon is given for light polarised across c, where the crystal conducts best. That polarisation's ε₁ first rises through zero at 3.29 eV, but with an ε₂ of 4.9 that is too damped to count as a plasmon. With such a loss a zero counts only if its width is under a fifth of its energy, and this one's width is 1.38 eV. The lowest zero that is sharp, or has little loss, is the plasmon at 12.59 eV.", "Up to 8 eV, the mean ε₂ of the transitions between bands has local peaks of 8.9 at 3.2 eV and 6.3 at 5.1 eV. For light polarised across c, the ε₂ of the transitions between bands is already over 1 at 0.3 eV, the lowest energy that is looked at, so no onset is given. A clear window, in which it stays under 1 just above the plasmon, is looked for only where the plasmon lies under 5 eV.", "At 633 nm, by axis, ε is −13 + 11i across c and −0.68 + 12i along c. Depending on the polarisation, it reflects 74% across c and 46% along c, a contrast of 28 points.", "Between 0.5 and 5 eV, a small sphere of it in water absorbs with its most prominent peak at 2.68 eV, where its cross-section for each volume is 48 μm² per μm³ and ε is −3.0 + 4.3i for the polarisation that absorbs most. The sphere's plasmon needs ε₁ near −3.5 and a small ε₂.", "From 5.74 eV to 8 eV, the highest that is looked at, ε₁ is negative for one polarisation and positive for another, and that is the widest of several such stretches. But to count as hyperbolic it has to be larger in size than ε₂ in both, and no such range is 0.05 eV wide. Within that stretch it comes nearest at 7.56 eV, where ε is −1.1 + 3.8i across c and 1.4 + 4.9i along c."]}, "run_times": {"this_property": ["r²SCAN single point with independent-particle optics (6 atoms, 576 k-points, 58 empty bands, k·p interpolation between the k-points): 17 min on 4 vCPUs (AMD EPYC)."]}}